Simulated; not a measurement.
{"formula": "PdTaF6", "space_group": "C2/m", "property": "one free layer's structure and bands, and the energy to peel it off the crystal", "method": {"name": "r²SCAN+rVV10, with HSE06 for the gap that is marked so", "program": "dft", "known_error": "Layers with moments or a Hubbard U are all but untested against measurement, and in our tests of r²SCAN+rVV10 on others its exfoliation energies lay within the wide scatter of measurements for three crystals and 35% under the one measurement for a fourth, the gaps of 11 monolayers were on average a fifth narrower than tunnelling spectra give on a substrate (which itself narrows them), and the ionisation energies of three dichalcogenides were within 0.15 eV of the usual values on a substrate, so that with the narrow gaps their affinities came out 0.4 to 0.6 eV too large, while wide-gap BN's ionisation energy was 1.5 eV too small. Those tests were all without HSE06."}, "notes": ["Energies are for each Å² that the layer has in the crystal.", "The gap is called direct or indirect in the zone of the layer's magnetic cell.", "The layer's other figures leave out spin–orbit coupling.", "The free layer keeps the order of spins that it has within the crystal, and no other was tried.", "The layer was relaxed with about 14 Å of vacuum between its images, keeping its symmetry, and wasn't tested for distortions or unstable vibrations.", "The space group and the ground state are the bulk crystal's, as are the sizes of the errors in the later notes, though their warnings about the method hold for the layer too.", "The remaining notes are on the crystal's structure and ground state.", "Without a U, the gap in r²SCAN+rVV10 of a compound with moments on an open d shell can be several times too narrow.", "r²SCAN+rVV10 can choose the wrong magnetic order, or give one to a crystal that really has none."], "caution": "Some of these results are doubtful; see the notes after them.", "values": {"exfoliation_energy_meV_per_Å2": null, "layer_band_gap_eV": null, "layer_spacing_in_the_crystal_Å": 3.62, "shortest_contact_between_layers_Å": 2.81}, "structure": {"free_layer": {"layer_group_in_its_standard_setting": "p2/m11", "cell": {"a": 5.78, "b": 9.732, "gamma": 90.0}, "columns": ["element", "x", "y", "height_Å", "moment_within_its_sphere_μB"], "atoms": [["Pd", 0.0, 0.0, 0.0, 0.82], ["Pd", 0.0, 0.5, 0.0, -0.82], ["Ta", 0.5, 0.25, 0.0, 0.0], ["Ta", 0.5, 0.75, 0.0, 0.0], ["F", 0.5, 0.3746, -1.434, 0.0], ["F", 0.5, 0.8746, -1.434, 0.0], ["F", 0.2624, 0.1427, -0.851, 0.02], ["F", 0.2624, 0.6427, -0.851, -0.02], ["F", 0.7376, 0.1427, -0.851, 0.02], ["F", 0.7376, 0.6427, -0.851, -0.02], ["F", 0.2624, 0.3573, 0.851, -0.02], ["F", 0.2624, 0.8573, 0.851, 0.02], ["F", 0.7376, 0.3573, 0.851, -0.02], ["F", 0.7376, 0.8573, 0.851, 0.02], ["F", 0.5, 0.1254, 1.434, 0.0], ["F", 0.5, 0.6254, 1.434, 0.0]], "relaxed_in": "r²SCAN+rVV10"}, "bulk_crystal": {"cell": {"a": 7.681, "b": 6.018, "c": 5.337, "beta": 109.67}, "sites": [["Pd", "2a", 0, 0, 0], ["Ta", "2d", 0, 0.5, 0.5], ["F", "4i", 0.2586, 0, 0.5187], ["F", "8j", 0.072, 0.2773, 0.7723]], "relaxed_in": "r²SCAN+rVV10", "starting_structure": "a calculated one from the Alexandria database"}}, "ground_state": {"method": "r²SCAN+rVV10", "program": "dft", "energy_above_hull_meV_per_atom": 96, "magnetic_order": "antiferromagnetic"}, "notes_on_the_results": {"notes": ["The state of the free layer is in doubt, since its cell was still changing at our limit on its steps. So the relaxed layer's figures are unreliable, and none is given as a value. Its structure is given as its runs left it.", "The layer changes its shape when it's freed, with atoms moving by up to 0.6 Å.", "Where the edges lie is less sure than the gap, since other valleys may come close.", "In HSE06, by the DFT code, at the same positions and without spin–orbit coupling, the layer's gap is 3.59 eV. The crystal's gap in HSE06 is 3.43 eV.", "In the DFT code's r²SCAN+rVV10, the layer's gap is 1.57 eV with spin–orbit coupling and 1.61 eV without. The run with the coupling was started with the spins along the layer's normal.", "The cell given is the layer's magnetic one, with 2 times the area of its chemical cell.", "The shortest contact between the crystal's layers is Pd–F, which may be partly a chemical bond, unlike those in the van der Waals crystals of our tests.", "The remaining notes are on the crystal's structure and ground state.", "The crystal's relaxation began in space group P-1 with 8 atoms in the primitive cell, and ended within 0.03 Å of the higher symmetry of space group C2/m."]}, "run_times": {"this_property": ["r²SCAN+rVV10 single point, 11 runs (16 atoms, spin-polarised): from 12 s to 17 s (both of those: 96 k-points) on 16 vCPUs (AMD EPYC), summing to 2.6 min.", "r²SCAN+rVV10 relaxation in a fixed cell, 11 runs (16 atoms, 12 k-points, spin-polarised, cell with vacuum): from 15 s (3 steps) to 24 s (4 steps) on 16 vCPUs (AMD EPYC), summing to 3.7 min.", "r²SCAN+rVV10 single point with band energies, 5 runs (16 atoms, spin-polarised, cell with vacuum): from 14 s (12 k-points, bands at 18 k-points) to 34 s (12 k-points, bands at 46 k-points) on 16 vCPUs (AMD EPYC), summing to 1.9 min.", "HSE06 single point (16 atoms, 8 k-points, spin-polarised, cell with vacuum): 42 s on 32 vCPUs (AMD EPYC).", "HSE06 single point with band energies (16 atoms, 32 k-points, bands at 2 k-points, spin-polarised): 48 s on 16 vCPUs (AMD EPYC).", "r²SCAN+rVV10+SOC single point with band energies (16 atoms, 6 k-points, bands at 11 k-points, cell with vacuum): 32 s on 16 vCPUs (AMD EPYC).", "Together these used 2.9 vCPU-hours."]}}